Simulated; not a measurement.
{"formula": "K2Zn3SiAs4", "space_group": "C222", "property": "Bader charges", "method": {"name": "r²SCAN, with Bader's analysis of the density", "program": "our DFT code", "known_error": "In our tests on over 100 crystals, our DFT code's and VASP's mean charges of an element differed by 0.01 e in the median, and by about 0.3 e at most, in perchlorates, where our DFT code's match a calculation with all the electrons."}, "notes": ["A Bader charge is not an oxidation state: in a salt it's usually smaller, and in an alloy it also counts how the atoms share the space.", "Our own script averages the atoms' charges, and gives any maximum of the density on a bond between two like atoms of a non-metal or metalloid to those atoms."], "structure": {"cell": {"a": 5.713, "b": 14.348, "c": 5.692}, "sites": [["K", "4k", 0.25, 0.25, 0.2471], ["Zn", "2a", 0, 0, 0], ["Zn", "2b", 0, 0.5, 0], ["Zn", "2c", 0.5, 0, 0.5], ["Si", "2d", 0, 0, 0.5], ["As", "8l", 0.234, 0.1051, 0.7339]], "relaxed_in": "r²SCAN", "starting_structure": "a calculated one from the Materials Project"}, "values": {"mean_charges_e": {"K": 0.81, "Zn": 0.55, "Si": 0.97, "As": -1.06}, "mean_basin_volumes_Å3": {"K": 22.2, "Zn": 14.6, "Si": 13.6, "As": 32.8}}, "ground_state": {"method": "r²SCAN", "program": "our DFT code", "energy_above_hull_meV_per_atom": 30, "magnetic_order": "none"}, "notes_on_the_results": {"notes": ["The remaining notes are on the crystal's structure and ground state.", "At its size, the gap in r²SCAN is typically 20 to 40% too narrow, by our tests, and can be under half the real one."]}, "run_times": {"this_property": ["Our DFT code, r²SCAN single point with Bader charges (10 atoms, 160 k-points): 53 s on 4 vCPUs (Intel Xeon)."]}}